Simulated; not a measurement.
{"formula": "CsSnSbI6", "space_group": "P312", "property": "relaxed structure and formation energy", "method": {"name": "r²SCAN+rVV10", "program": "our DFT code"}, "notes": ["The values with spin–orbit coupling rest on a further run, with no atom moved. All the others leave it out. In our tests on six compounds, our DFT code and VASP differed by 0.01 eV per atom on average in the coupling's effect on the formation energy.", "The hull is built from a list of measured and predicted phases of these elements, in the same method. Most of those were relaxed by a learned potential and then loosely by DFT, which in a few left the potential's cell as it was.", "Our list of phases has no other structure of this formula, so none was compared.", "The gap of a halide in r²SCAN+rVV10 is typically 25 to 35% too narrow, by our tests.", "With spin–orbit coupling a gap in r²SCAN+rVV10 is usually too narrow, so it needn't be nearer the real one than the gap without."], "structure": {"cell": {"a": 8.015, "c": 7.981}, "sites": [["Cs", "1a", 0, 0, 0], ["Sn", "1d", "1/3", "2/3", 0.5], ["Sb", "1f", "2/3", "1/3", 0.5], ["I", "6l", 0.3876, 0.0128, 0.7299]], "relaxed_in": "r²SCAN+rVV10", "before_relaxation": {"source": "a calculated one from the Alexandria database", "space_group": "P312", "cell": {"a": 8.095, "c": 8.607}, "sites": [["Cs", "1a", 0, 0, 0], ["Sn", "1d", "1/3", "2/3", 0.5], ["Sb", "1f", "2/3", "1/3", 0.5], ["I", "6l", 0.3806, 0.0142, 0.7117]]}}, "values": {"formation_energy_eV_per_atom": -0.696, "energy_above_hull_meV_per_atom": 70, "cohesive_energy_eV_per_atom": 2.45, "band_gap_eV": 2.25, "gap_is_direct": true, "least_direct_gap_eV": 2.25, "density_g_per_cm3": 4.24, "volume_Å3_per_atom": 49.34, "magnetic_order": "none", "formation_energy_with_spin_orbit_eV_per_atom": -0.679, "band_gap_with_spin_orbit_eV": 1.96, "least_direct_gap_with_spin_orbit_eV": 1.98, "dimensions_of_bonding": 3, "is_polar": false, "nearest_neighbours_Å": {"Sb–I": 3.04, "Sn–I": 3.17, "Cs–I": 3.74}, "neighbours": {"Cs": "6 I at 3.74 Å [CsI₆ octahedron]", "Sn": "6 I at 3.17 Å [SnI₆ octahedron, angles 81 to 101°]", "Sb": "6 I at 3.04 Å [SbI₆ octahedron, angles 86 to 101°]", "I": "1 Sb at 3.04 Å, 1 Sn at 3.17 Å (Sb–I–Sn 96°) and 1 Cs at 3.74 Å"}, "lowest_mixture_of_other_formulas": [{"formula": "Cs3Sb2I9", "space_group": "P6_3/mmc", "share_of_atoms": 0.518, "formation_energy_eV_per_atom": -1.036, "structure_is_from": "the Materials Project"}, {"formula": "SnI2", "space_group": "P3m1", "share_of_atoms": 0.333, "formation_energy_eV_per_atom": -0.523, "structure_is_by_analogy": true}, {"formula": "SbI3", "space_group": "R-3", "share_of_atoms": 0.148, "formation_energy_eV_per_atom": -0.367, "structure_is_from": "the Materials Project"}], "energy_above_that_mixture_meV_per_atom": 70}, "notes_on_the_results": {"notes": ["DFT reaches this structure both by itself and after a learned potential has taken the relaxation's first steps. No distortion of lower symmetry was looked for, except any that an order of spins or orbitals brings, so the crystal may be unstable against one.", "Through its 6 I, Sn shares edges with 3 Sb. Through its 6 I, Sb shares edges with 3 Sn. That count leaves out Cs.", "The formation energy is relative to bcc Cs, grey Sn, rhombohedral Sb and solid I₂.", "No moments survive from a start with parallel spins.", "The band gap is direct, at a point near k = (0.32, 0.32, 0.24). Here k is in the reciprocal axes of the conventional cell."], "on_the_method": {"known_error": "On compounds with a large volume per atom in our tests, it missed measured formation enthalpies by 0.06 eV per atom and volumes by 1.7% on average. Its competing phases and elements may have used any of our builds. Put on one zero, their energies agreed within 0.13 meV per atom in nine of ten, but about one magnetic run in fifty ended in another state."}}, "run_times": {"relaxation_and_ground_state": ["The learned potential PET-MAD, first guess at the structure, which DFT may not use (9 atoms): 10 s on 4 vCPUs (Intel Xeon).", "Our DFT code, r²SCAN+rVV10 single point, 3 runs (9 atoms, 3×3×3 k-mesh): from 13 s to 31 s (spin-polarised) on 4 vCPUs (Intel Xeon), summing to 74 s.", "Our DFT code, r²SCAN+rVV10 relaxation, 4 runs (9 atoms, 3×3×3 k-mesh): from 21 s (2 steps) to 52 s (7 steps) on 4 vCPUs (Intel Xeon), summing to 2.6 min.", "Our DFT code, r²SCAN+rVV10 relaxation (9 atoms, 5×5×5 k-mesh, 2 steps): 11 s on 16 vCPUs (Intel Xeon).", "Our DFT code, r²SCAN+rVV10 single point with band energies, 2 runs (9 atoms, 3×3×3 k-mesh): 14 s (bands at 40 k-points) and 16 s (bands at 63 k-points) on 16 vCPUs (Intel Xeon).", "Our DFT code, r²SCAN+rVV10 single point with band energies (9 atoms, 3×3×3 k-mesh, bands at 28 k-points): 30 s on 4 vCPUs (Intel Xeon).", "Our DFT code, r²SCAN+rVV10+SOC single point with band energies, 2 runs (9 atoms, 3×3×3 k-mesh): 25 s (with a search for the band edges over many further k-points) and 29 s (bands at 10 k-points) on 16 vCPUs (Intel Xeon).", "Together these used 43 vCPU-minutes."]}}